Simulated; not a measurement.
{"formula": "La4PdAu3", "space_group": "Pmm2", "property": "electric field gradients and quadrupole couplings", "method": {"name": "r²SCAN", "program": "our DFT code", "known_error": "These runs use's own PAW data, which differ from the ground state's."}, "notes": ["The gradients are for atoms at rest. Vzz is the tensor's principal value of largest size. A coupling is the size of eQVzz/h, for the isotope's tabulated quadrupole moment Q (Stone, IAEA, INDC(NDS)-0833, 2021). A site's number counts its element's sites in the structure's order.", "Spin–orbit coupling is left out, which can move the gradients at and beside Au. In our tests it moved some heavy elements' by next to nothing, and Bi's in Bi₂Se₃ by over half."], "caution": "Some of these results are doubtful; see the notes after them.", "values": {"sites": {"La1": {"Vzz_1e21_V_per_m2": -5.32, "asymmetry": 0.21, "isotope": "139La", "quadrupole_coupling_size_MHz": 26.5, "highest_NQR_line_MHz": 5.66}, "La2": {"Vzz_1e21_V_per_m2": -3.39, "asymmetry": 0.4, "isotope": "139La", "quadrupole_coupling_size_MHz": 16.9, "highest_NQR_line_MHz": 3.56}, "La3": {"Vzz_1e21_V_per_m2": -3.41, "asymmetry": 0.05, "isotope": "139La", "quadrupole_coupling_size_MHz": 17.0, "highest_NQR_line_MHz": 3.64}, "La4": {"Vzz_1e21_V_per_m2": -2.45, "asymmetry": 0.42, "isotope": "139La", "quadrupole_coupling_size_MHz": 12.2, "highest_NQR_line_MHz": 2.57}, "Pd": {"Vzz_1e21_V_per_m2": 5.06, "asymmetry": 0.51, "isotope": "105Pd", "quadrupole_coupling_size_MHz": 80.7, "highest_NQR_line_MHz": 23.2}, "Au1": {"Vzz_1e21_V_per_m2": 16.4, "asymmetry": 0.06, "Vzz_axis": "along a", "isotope": "197Au", "quadrupole_coupling_size_MHz": 217, "highest_NQR_line_MHz": 109}, "Au2": {"Vzz_1e21_V_per_m2": 20.4, "asymmetry": 0.61, "Vzz_axis": "along a", "isotope": "197Au", "quadrupole_coupling_size_MHz": 270, "highest_NQR_line_MHz": 143}, "Au3": {"Vzz_1e21_V_per_m2": 18.3, "asymmetry": 0.43, "Vzz_axis": "along a", "isotope": "197Au", "quadrupole_coupling_size_MHz": 242, "highest_NQR_line_MHz": 125}}}, "structure": {"cell": {"a": 3.987, "b": 4.766, "c": 11.456}, "sites": [["La", "1a", 0, 0, 0], ["La", "1b", 0, 0.5, 0.277], ["La", "1c", 0.5, 0, 0.5118], ["La", "1d", 0.5, 0.5, 0.7757], ["Pd", "1a", 0, 0, 0.7287], ["Au", "1b", 0, 0.5, 0.5563], ["Au", "1c", 0.5, 0, 0.2291], ["Au", "1d", 0.5, 0.5, 0.0528]], "relaxed_in": "r²SCAN", "starting_structure": "a calculated one from the Alexandria database"}, "ground_state": {"method": "r²SCAN", "program": "our DFT code", "energy_above_hull_meV_per_atom": 4, "magnetic_order": "none"}, "notes_on_the_results": {"notes": ["By Löwdin's projections in our DFT code, Au1's d orbitals hold 9.55 electrons, and dxy + dx²−y² − (dxz + dyz)/2 − dz² is −0.01, with z along the axis of Vzz; Au2's d orbitals hold 9.56 electrons, and dxy + dx²−y² − (dxz + dyz)/2 − dz² is −0.01, with z along the axis of Vzz; Au3's d orbitals hold 9.56 electrons, and dxy + dx²−y² − (dxz + dyz)/2 − dz² is −0.02, with z along the axis of Vzz. These counts move charge from anions to cations, so they compare only between sites with like neighbours, and to about 0.03 electron. A positive imbalance makes Vzz more positive, but uneven p orbitals, which aren't counted, often outweigh it.", "The gradient at Pd is what is left of large parts that cancel. In our repeats of gradients over 0.3 × 10²¹ V/m² that passed our other checks, our DFT code's and VASP's sizes differed by over a quarter at 3 of 36 sites of Pd.", "The gradient at Au1, Au2 and Au3 is less sure than the known error says. Those of linear gold(I) were 11 to 38% too small, and those of square-planar gold(III) up to 1.9 mm/s off, most of all where the measured one is near zero.", "At La1, La2, La3, La4 and Pd, a coarser mesh of k-points may change the gradient by up to a quarter, or by 0.04 × 10²¹ V/m² where it is small."]}, "run_times": {"this_property": ["Our DFT code, r²SCAN single point with electric field gradients (8 atoms, 1,800 k-points): 84 s on 16 vCPUs (Intel Xeon).", "Our DFT code, r²SCAN single point with electric field gradients on a coarser k-mesh as a check (8 atoms, 864 k-points): 90 s on 4 vCPUs (Intel Xeon).", "Our DFT code, r²SCAN single point (8 atoms, 432 k-points): 59 s on 4 vCPUs (AMD EPYC).", "Together these used 32 vCPU-minutes."]}}